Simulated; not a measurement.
{"formula": "AuAs2", "space_group": "Pa-3", "property": "electric field gradients and quadrupole couplings", "method": {"name": "r²SCAN", "program": "dft", "known_error": "In our tests on 74 crystals, 83 quadrupole couplings of various elements lay typically 10% from the measured ones, and within 25% four times in five, though small ones can be far off."}, "notes": ["Spin–orbit coupling is left out, which can move the gradients at and beside Au. In our tests it moved some heavy elements' by next to nothing, and Bi's in Bi₂Se₃ by over half."], "caution": "Some of these results are doubtful; see the notes after them.", "values": {"sites": null}, "structure": {"cell": {"a": 6.253}, "sites": [["Au", "4a", 0, 0, 0], ["As", "8c", 0.3875, 0.3875, 0.3875]], "relaxed_in": "r²SCAN", "starting_structure": "a calculated one from the Alexandria database"}, "ground_state": {"method": "r²SCAN", "program": "dft", "energy_above_hull_meV_per_atom": 41, "magnetic_order": "none"}, "notes_on_the_results": {"notes": ["The gradients are for atoms at rest. Vzz is the tensor's principal value of largest size, in 10²¹ V/m², and η its asymmetry. C_Q is the size of eQVzz/h, for ¹⁹⁷Au, which has spin 3/2 and Q = +547 mb (Stone, IAEA, INDC(NDS)-0833, 2021). None is given as a value, since a gradient at Au didn't settle.", "The gradient at Au didn't settle, since its Vzz of about +0.29 changes by 0.09 on a coarser mesh of k-points.", "Vzz at other sites: As −1.29.", "At another element's site that isn't called unsure, a coarser mesh of k-points may change the gradient by up to a quarter, or by 0.04 × 10²¹ V/m² where it is small.", "The remaining notes are on the crystal's structure and ground state.", "Another structure of this formula, one built by analogy with a form of AuGeAs, in space group C2/c, lies 36 meV per atom below the crystal."]}, "run_times": {"this_property": ["r²SCAN single point with electric field gradients (12 atoms, 864 k-points, 800 eV cutoff): 28 s on 16 vCPUs (Intel Xeon).", "r²SCAN single point with electric field gradients (12 atoms, 432 k-points, 800 eV cutoff): 72 s on 4 vCPUs (Intel Xeon).", "Together these used 12 vCPU-minutes."]}}